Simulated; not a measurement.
{"material": "amorphous SiO₂/largely crystalline HfO₂ with an oxide layer of 50% Ba and 50% Nd", "family": "dipole layers between amorphous silica and largely crystalline hafnia", "design": {"dopant": "Ba", "codopant": "Nd", "share": 50}, "added_cations_1e14_per_cm2": {"Ba": 3.63, "Nd": 3.63}, "method": "Learned potentials made this structure. NEP89 quenched the two films, and PET-MAD relaxed them, and then, with every mass set to 25 u, melted the middle of the stack at 5000 K, held it at 3200 K for 4.5 ps, cooled it to 1400 K in 9 ps and then to 100 K, and relaxed it. r²SCAN in our DFT code at 500 eV (PAW, Γ point, dipole correction) then relaxed it for up to 12 steps, towards 0.12 eV/Å. Atoms tagged 0 stayed where the potentials put them, and those tagged 2 moved as one body. The undoped stacks' and crystalline oxides' values were calculated beforehand in our DFT code, with the same PAW files. A threshold shift is the vacuum step of a blank, which is the same stack with a layer of HfO₂, less this stack's. The learned potential is poor for open 4f shells, so it melted La in place of Nd, and only the DFT relaxation tells the two apart. There Nd is trivalent, with its 4f electrons held in the core, so their levels are left out of the gap.", "check_against_measurements": "This method missed its check: for six elements, differences between mean shifts were 0.32 V off, where 0.25 was allowed and predicting no change gives 0.44. That supports a large change's direction, and not its size. The other quantities are unchecked. No measured shift was compared for Ba. No measured shift was compared for Nd.", "limits": "There is no silicon channel, gate metal or fixed charge, and the layer was put at the interface by hand. The potentials have no explicit long-range electrostatics. PET-MAD's energies favour large dipoles more than r²SCAN's do, so it probably exaggerates differences between layers. The slab's free faces can set its gap. The melt's height is fixed by an assumed volume for each oxide, which the added thickness mostly repeats.", "note": "This is one small glass. Its step scatters from glass to glass by 0.6 to 1.2 V, depending on the layer, so only the mean of many is a prediction. A state's shares are as our DFT code divides it among the atoms, and another division would give other shares.", "caution": "Some of these results are doubtful; see the notes after them.", "zero_of_the_shifts": "The blank only adds HfO₂ to HfO₂, which should shift nothing, yet its vacuum step lies 0.26 ± 0.05 V from that of the stack with no layer, for an unknown cause. So the zero of these shifts is unsure by about that much, and those from the blank were mostly more negative than the measured ones.", "threshold_shift_of_all_cells_V": {"mean": -1.04, "standard_error": 0.076, "cells": 128, "mean_from_the_stack_with_no_layer": -0.775}, "r2SCAN": {"vacuum_step_hafnia_less_silica_eV": 1.395, "slab_gap_eV": 2.777, "highest_filled_state_shares": {"O": 0.96, "Si": 0.0, "Hf": 0.04, "Nd": 0.0, "Ba": 0.0}, "lowest_empty_state_shares": {"O": 0.69, "Si": 0.25, "Hf": 0.01, "Nd": 0.02, "Ba": 0.03}, "threshold_shift_V": -2.817, "largest_force_left_eV_per_angstrom": 0.949, "dopants": {"Ba": {"effective_coordination_number": 5.41, "oxygen_bond_angstrom": 2.719, "share_of_its_oxygens_on_Si": 0.6, "share_of_its_oxygens_on_Hf": 0.5}, "Nd": {"effective_coordination_number": 5.0, "oxygen_bond_angstrom": 2.337, "share_of_its_oxygens_on_Si": 0.27, "share_of_its_oxygens_on_Hf": 0.73}}, "Si_O_Si_bridges": 42, "oxygens_on_one_Si": 12, "O_O_bonds": 0}, "structure_from_the_learned_potentials": {"cell_angstrom": [10.5, 10.5, 30.0], "elements": "O O Si O O O O O O Si Si O Si Si Si O O O Si O O O Si O O O Si Si O O Si O O O Si O Si O O Si O O O O O Si O Si O Si Si O O Si Si Si O O O O O Si O O O O Si Si O O O O Hf Hf O Hf O O Hf O Hf O O Hf Hf O Hf O Hf O O O O O O Hf O O O O O Hf O Hf O O Hf Hf O O Hf O O O O O O O O O Hf O O O O Hf O O Hf Hf Hf O O Hf O Hf Hf O O O O O Hf O O Nd O O Nd O Nd O Ba O Nd O O Ba Ba O Ba O", "tags": "100001000111110101000100000111101001000111011101100111001001000100101010111212121111222121222211111122111121212122212122121122121111222222221122111111111111111111", "positions_angstrom": [[3.874, 5.17, 13.227], [2.27, 1.735, 8.614], [4.449, 5.534, 6.417], [8.019, 7.15, 5.424], [8.524, 3.012, 6.649], [10.346, 5.302, 10.646], [5.318, 6.712, 5.676], [0.569, 9.319, 8.864], [6.514, 10.289, 7.914], [2.923, 0.788, 9.79], [1.258, 7.675, 12.354], [5.939, 8.682, 10.085], [1.821, 2.23, 14.229], [0.411, 1.176, 11.693], [6.81, 8.898, 8.732], [6.911, 2.28, 15.259], [5.598, 1.404, 6.052], [8.314, 9.105, 9.36], [6.651, 0.181, 6.316], [6.735, 7.722, 7.622], [9.37, 0.597, 8.068], [9.544, 2.798, 17.186], [8.494, 4.187, 7.761], [1.124, 5.967, 8.54], [9.398, 8.479, 7.115], [2.342, 7.92, 7.393], [1.857, 1.486, 7.027], [9.685, 3.859, 10.404], [4.264, 1.147, 10.543], [1.409, 6.156, 13.087], [6.875, 4.935, 11.243], [7.057, 4.287, 8.462], [7.353, 8.687, 12.346], [2.818, 5.676, 6.323], [5.484, 4.293, 8.806], [0.865, 2.377, 15.524], [4.62, 2.615, 6.549], [8.17, 0.663, 5.88], [8.886, 5.684, 7.345], [6.464, 7.786, 11.376], [2.118, 8.603, 13.309], [7.19, 6.451, 10.748], [1.88, 10.378, 6.795], [5.183, 7.267, 12.247], [10.449, 2.66, 11.133], [1.299, 5.897, 10.165], [4.791, 5.529, 8.012], [2.382, 4.929, 12.617], [5.932, 10.218, 15.067], [1.972, 9.331, 8.028], [1.638, 6.504, 7.073], [6.46, 5.015, 12.8], [0.88, 1.266, 13.252], [5.252, 6.035, 13.362], [9.27, 1.555, 6.745], [6.573, 7.714, 6.002], [1.664, 7.352, 10.775], [0.367, 1.914, 6.468], [4.869, 4.063, 5.817], [5.57, 4.313, 10.428], [4.868, 2.918, 8.151], [9.285, 6.987, 6.463], [3.149, 9.836, 9.02], [8.15, 3.923, 11.053], [9.59, 3.572, 8.789], [6.321, 9.27, 5.53], [6.879, 0.878, 14.427], [9.541, 9.507, 8.371], [1.72, 0.638, 10.906], [3.066, 2.214, 6.23], [2.362, 4.896, 10.958], [0.346, 6.641, 6.072], [4.804, 4.68, 20.44], [8.361, 10.1, 20.424], [4.758, 5.776, 18.708], [3.016, 0.799, 23.038], [4.558, 8.411, 19.142], [8.266, 9.89, 22.56], [6.196, 7.27, 19.219], [6.515, 7.485, 24.573], [9.032, 9.391, 13.134], [2.787, 2.984, 17.394], [10.18, 6.183, 20.885], [6.157, 1.56, 19.251], [10.016, 6.046, 23.05], [3.012, 4.672, 24.523], [8.269, 3.382, 24.146], [6.468, 8.204, 17.359], [4.767, 8.633, 24.144], [7.929, 4.723, 16.081], [1.267, 7.162, 22.757], [4.765, 1.917, 22.753], [4.766, 7.164, 22.755], [3.014, 9.923, 24.506], [1.846, 5.462, 18.431], [9.475, 7.159, 19.233], [9.434, 8.436, 14.85], [9.594, 0.265, 11.674], [7.789, 0.507, 18.664], [7.809, 6.193, 18.377], [10.014, 7.484, 24.572], [3.016, 6.046, 23.05], [2.787, 0.671, 20.835], [2.881, 1.753, 19.08], [8.516, 0.509, 14.415], [10.048, 0.583, 20.94], [6.515, 6.049, 23.047], [3.019, 7.088, 18.808], [10.02, 2.232, 24.566], [6.308, 5.921, 20.84], [8.266, 8.636, 24.145], [7.783, 8.174, 20.081], [8.271, 4.641, 22.567], [1.27, 1.916, 22.748], [1.262, 9.888, 22.559], [4.658, 0.925, 18.118], [6.518, 9.928, 24.516], [3.022, 5.626, 20.798], [4.772, 9.889, 22.56], [10.021, 4.674, 24.524], [1.227, 9.921, 20.363], [3.016, 2.229, 24.573], [6.742, 3.396, 18.784], [3.308, 1.742, 14.481], [4.762, 4.638, 22.567], [4.766, 3.382, 24.148], [0.469, 4.995, 15.868], [6.517, 4.675, 24.518], [0.959, 3.794, 17.374], [1.12, 4.856, 20.337], [8.314, 4.234, 17.976], [1.349, 3.041, 19.598], [8.265, 7.165, 22.756], [10.018, 0.797, 23.04], [6.516, 2.235, 24.569], [1.266, 8.632, 24.144], [6.516, 0.799, 23.041], [3.019, 7.482, 24.576], [10.016, 9.926, 24.515], [8.268, 1.916, 22.753], [9.947, 9.142, 19.408], [1.616, 0.282, 18.524], [1.269, 3.381, 24.146], [1.266, 4.637, 22.565], [10.033, 4.82, 18.809], [4.639, 9.443, 16.902], [10.213, 8.061, 12.286], [4.515, 2.77, 20.005], [7.77, 7.1, 15.956], [1.799, 3.617, 13.316], [9.14, 3.148, 14.904], [6.628, 0.682, 20.933], [4.006, 10.326, 12.906], [1.763, 8.051, 19.94], [0.999, 7.16, 15.636], [5.593, 6.45, 14.839], [2.818, 7.854, 16.967], [4.836, 3.594, 15.999], [9.874, 0.015, 17.112], [9.936, 7.47, 17.304], [6.816, 1.306, 10.542], [6.425, 1.091, 12.883]]}, "structure_after_r2SCAN": {"cell_angstrom": [10.5, 10.5, 30.0], "elements": "O O Si O O O O O O Si Si O Si Si Si O O O Si O O O Si O O O Si Si O O Si O O O Si O Si O O Si O O O O O Si O Si O Si Si O O Si Si Si O O O O O Si O O O O Si Si O O O O Hf Hf O Hf O O Hf O Hf O O Hf Hf O Hf O Hf O O O O O O Hf O O O O O Hf O Hf O O Hf Hf O O Hf O O O O O O O O O Hf O O O O Hf O O Hf Hf Hf O O Hf O Hf Hf O O O O O Hf O O Nd O O Nd O Nd O Ba O Nd O O Ba Ba O Ba O", "tags": "100001000111110101000100000111101001000111011101100111001001000100101010111212121111222121222211111122111121212122212122121122121111222222221122111111111111111111", "positions_angstrom": [[3.721, 5.177, 13.24], [2.27, 1.735, 8.614], [4.449, 5.534, 6.417], [8.019, 7.15, 5.424], [8.524, 3.012, 6.649], [10.222, 5.398, 10.587], [5.318, 6.712, 5.676], [0.569, 9.319, 8.864], [6.514, 10.289, 7.914], [2.817, 0.762, 9.819], [1.295, 7.848, 12.33], [5.829, 8.662, 9.972], [1.3, 2.379, 14.329], [0.276, 1.242, 11.663], [6.81, 8.898, 8.732], [7.026, 2.73, 15.219], [5.598, 1.404, 6.052], [8.311, 9.095, 9.354], [6.651, 0.181, 6.316], [6.735, 7.722, 7.622], [9.37, 0.597, 8.068], [9.078, 3.783, 17.317], [8.494, 4.187, 7.761], [1.124, 5.967, 8.54], [9.398, 8.479, 7.115], [2.342, 7.92, 7.393], [1.857, 1.486, 7.027], [9.622, 3.92, 10.406], [4.104, 1.175, 10.629], [1.28, 6.318, 13.037], [6.804, 4.99, 11.269], [7.057, 4.287, 8.462], [7.106, 8.84, 12.21], [2.818, 5.676, 6.323], [5.484, 4.293, 8.806], [-0.008, 2.57, 15.206], [4.62, 2.615, 6.549], [8.17, 0.663, 5.88], [8.886, 5.684, 7.345], [6.286, 7.811, 11.303], [2.348, 8.715, 13.107], [7.133, 6.5, 10.759], [1.88, 10.378, 6.795], [5.001, 7.222, 12.078], [10.442, 2.774, 11.147], [1.215, 5.953, 10.182], [4.791, 5.529, 8.012], [2.192, 5.026, 12.679], [5.372, 11.061, 15.238], [1.972, 9.331, 8.028], [1.638, 6.504, 7.073], [6.325, 5.088, 12.81], [0.928, 1.271, 13.151], [5.059, 6.111, 13.296], [9.27, 1.555, 6.745], [6.573, 7.714, 6.002], [1.554, 7.423, 10.725], [0.367, 1.914, 6.468], [4.869, 4.063, 5.817], [5.535, 4.345, 10.417], [4.868, 2.918, 8.151], [9.285, 6.987, 6.463], [3.149, 9.836, 9.02], [8.092, 3.99, 11.071], [9.59, 3.572, 8.789], [6.321, 9.27, 5.53], [6.652, 1.306, 14.472], [9.541, 9.507, 8.371], [1.493, 0.621, 10.781], [3.066, 2.214, 6.23], [2.208, 4.923, 11.016], [0.346, 6.641, 6.072], [3.835, 5.759, 20.57], [7.454, 11.088, 20.524], [3.771, 6.824, 18.84], [2.077, 1.916, 23.139], [3.811, 9.49, 19.175], [7.327, 11.007, 22.66], [5.336, 8.185, 19.158], [5.576, 8.602, 24.673], [8.765, 9.49, 13.092], [2.031, 3.91, 17.423], [9.296, 7.338, 20.989], [5.369, 2.56, 19.288], [9.077, 7.163, 23.15], [2.073, 5.789, 24.624], [7.33, 4.498, 24.246], [5.49, 8.914, 17.257], [3.828, 9.75, 24.244], [7.526, 5.648, 16.135], [0.328, 8.279, 22.858], [3.826, 3.034, 22.853], [3.828, 8.281, 22.855], [2.075, 11.039, 24.607], [0.91, 6.765, 18.324], [8.564, 8.187, 19.317], [8.907, 8.247, 14.622], [9.356, 0.491, 11.69], [6.937, 1.41, 18.733], [6.992, 7.053, 18.426], [9.076, 8.601, 24.673], [2.077, 7.162, 23.15], [1.917, 1.802, 20.955], [2.155, 2.768, 19.19], [8.018, 0.322, 14.463], [9.099, 1.673, 21.011], [5.576, 7.166, 23.147], [2.193, 8.284, 18.938], [9.081, 3.349, 24.666], [5.377, 6.92, 20.898], [7.327, 9.753, 24.245], [6.877, 9.159, 20.052], [7.332, 5.758, 22.667], [0.331, 3.033, 22.848], [0.323, 11.005, 22.66], [3.865, 1.906, 18.17], [5.579, 11.045, 24.616], [2.073, 6.798, 20.897], [3.832, 11.006, 22.661], [9.082, 5.791, 24.624], [0.328, 11.065, 20.489], [2.077, 3.346, 24.673], [5.98, 4.144, 18.253], [2.672, 1.888, 14.97], [3.823, 5.755, 22.667], [3.826, 4.498, 24.248], [0.013, 5.628, 15.86], [5.578, 5.792, 24.618], [0.348, 4.871, 17.664], [0.235, 5.974, 20.569], [7.654, 5.135, 18.01], [0.86, 4.275, 19.751], [7.326, 8.282, 22.856], [9.079, 1.914, 23.14], [5.577, 3.352, 24.669], [0.327, 9.749, 24.244], [5.577, 1.916, 23.141], [2.08, 8.599, 24.676], [9.076, 11.043, 24.615], [7.328, 3.033, 22.853], [9.104, 10.131, 19.569], [0.73, 1.45, 18.675], [0.33, 4.498, 24.246], [0.327, 5.754, 22.665], [9.266, 5.758, 19.052], [3.864, 10.45, 16.94], [10.319, 8.476, 12.347], [3.853, 3.858, 20.013], [7.011, 7.868, 15.996], [1.569, 3.761, 13.446], [8.851, 4.164, 15.0], [5.796, 1.777, 21.021], [3.711, 10.794, 13.102], [1.01, 9.251, 20.11], [0.265, 7.837, 16.022], [5.338, 6.682, 14.717], [1.992, 9.034, 17.065], [4.308, 3.8, 16.007], [9.077, 1.048, 17.181], [9.045, 8.472, 17.368], [6.674, 1.311, 10.646], [6.185, 1.54, 12.929]]}, "notes_on_the_results": {"known_limit": "Where our DFT code holds a lanthanide's 4f shell in the core, it uses pslibrary's PAW files with an added f projector. That projector was set by agreement with VASP, so a repeat in VASP isn't wholly independent. "}, "run_times": ["melt and quench of 2 cells with the learned potential PET-MAD, 64 runs (162 atoms): 2,136 to 4,537 s each on 4 vCPUs (AMD EPYC, Intel Xeon).", "r²SCAN relaxation in our DFT code, 128 runs (162 atoms): 134 to 1,223 s each on 16 vCPUs (AMD EPYC, Intel Xeon).", "HSE06 single point in our DFT code, 4 runs (162 atoms): 414 to 756 s each on 16 vCPUs (AMD EPYC, Intel Xeon)."]}